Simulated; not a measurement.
{"formula": "Y2Rh2O7", "space_group": "Fd-3m", "property": "band gap", "method": {"name": "HSE06, without phonons or spin–orbit coupling", "program": "The DFT code, with its own PAW data", "known_error": "In our one test on a magnet of a 4d or 5d metal HSE06's gap was about 2 eV wider than the measured one, and in 44 magnetic insulators of 3d metals it missed by 0.7 eV on average."}, "notes": ["An atomic sphere holds only a third to three quarters of a 4d or 5d ion's spin.", "The remaining notes are on the crystal's structure and ground state.", "Without a U, r²SCAN can turn an insulating oxide or halide with moments into a metal.", "r²SCAN can give a metal moments that are too large, or that the real one lacks, and can choose the wrong order."], "caution": "Some of these results are doubtful; see the notes after them.", "values": {"band_gap_eV": 0.82, "gap_type": null, "least_direct_gap_eV": null, "sizes_of_the_largest_moments_within_atomic_spheres_μB": {"Rh": 0.67}}, "structure": {"origin_choice": 2, "cell": {"a": 10.116}, "sites": [["Y", "16c", 0, 0, 0], ["Rh", "16d", 0.5, 0.5, 0.5], ["O", "8a", 0.125, 0.125, 0.125], ["O", "48f", 0.4145, 0.125, 0.125]], "relaxed_in": "r²SCAN", "starting_structure": "a calculated one from the Alexandria database"}, "ground_state": {"method": "r²SCAN", "program": "dft", "energy_above_hull_meV_per_atom": 0, "band_gap_eV": 0.0, "magnetic_order": "ferromagnetic"}, "notes_on_the_results": {"notes": ["By itself the majority spin has a gap of 3.29 eV, and the minority spin one of 0.82.", "The band edges were sought over the whole zone, but the least direct gap wasn't.", "HSE06's state is the lowest that the DFT code found in a search among other orbitals, spin states and valences, in the ground state's cell and magnetic order.", "It lies 22 meV per atom below the state that HSE06 reaches without a search, which has no gap.", "Its electrons have less symmetry than the structure, which wasn't relaxed in that state.", "A distortion would probably widen the gap.", "The search can miss a lower state, and doesn't try orders of the charges or orbitals that need a larger cell.", "The gap is from a k-mesh of 64 points, and changes by under 1% on one of 216.", "HSE06 can hold up moments and open a false gap in a compound of a 4d or 5d metal that is really a metal, as many ruthenates and molybdates are.", "The structure was relaxed as a metal's, since r²SCAN leaves it no gap.", "The remaining notes are on the crystal's structure and ground state.", "The Rh ions lie on a symmetry axis and, by a rough count from the net moment, may have their d level partly filled, and no run started from a Jahn–Teller distortion that alternates from ion to ion. So r²SCAN could have missed a gap that needs such a distortion, or an order of the orbitals or charges.", "The ground state leaves out spin–orbit coupling, which is strong on Rh, and can change or remove the moments, and with them the order and any gap."]}, "run_times": {"this_property": ["HSE06 single point (22 atoms, 4×4×4 k-mesh, spin-polarised): 57 s on 16 vCPUs (Intel Xeon).", "HSE06 search for a lower state of the electrons (22 atoms, 4×4×4 k-mesh, spin-polarised): 16 min on 16 vCPUs (Intel Xeon).", "HSE06 single point with a search for the band edges (22 atoms, 4×4×4 k-mesh, spin-polarised): 54 s on 16 vCPUs (Intel Xeon).", "HSE06 single point with a search for the band edges, on a denser k-mesh (22 atoms, 6×6×6 k-mesh, spin-polarised): 2.7 min on 16 vCPUs (Intel Xeon).", "Together these used 5.4 vCPU-hours."]}}